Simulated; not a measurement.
{"material": "amorphous AlN", "defect": "interstitial N", "method": "These results are calculated by density functional theory, in the hybrid HSE06 unless a key names another functional. The film is modelled by 6 periodic cells, with no surface, which were chosen from 12 for a low energy and a wide gap. First the learned potential PET-MAD-S 1.6 quenched them from the melt at about 100 K/ps, with springs to keep hot anions from pairing. r²SCAN then aged each by keeping whichever of over 100 local disturbances lowered it, and r²SCAN+rVV10 relaxed it to zero stress. Plain r²SCAN then relaxed its atoms once more. Each site is a random hollow of a cell. The film only relaxes about the defect, and isn't melted or annealed with it. The search can move the defect by a bond or more, and to another place at each charge. Our plane-wave PAW DFT code relaxed each charge at fixed volume and spin, first in r²SCAN (500 eV) from distorted starts and from the neighbouring charges' structures, and then in HSE06 (450 eV) from the best of those, at the k-point (¼, ¼, ¼), with Γ too for the band edges. Spin–orbit coupling and zero-point motion are left out. Charged cells have Kumagai and Oba's correction, and vertical levels that of Gake et al., both in our own code, with the film's dielectric constants from perturbation theory in r²SCAN, at Γ in one to three of its cells.", "known_error": "In our tests, mostly on vacancies, H and main-group guests in oxides and nitrides, a site's thermodynamic level in HSE06 moved by 0.05 eV in VASP at the same structures (root mean square), by 0.2 in a cell four times as large, and by 0.2 with 60% more starts, which moved a mean of six sites by 0.1. Most hardly moved, and a few by 1 eV or more. Those starts moved HSE06's vertical levels by 0.4 eV, and formation energies in both HSE06 and r²SCAN by 0.2, apart from two sites in Si₃N₄. Where we compared them, HSE06's gaps of such cells lay from about 1.5 eV under measured ones (SiO₂ and AlN) to about 1 over (Nb₂O₅), so whether a level near an edge is in a real film's gap isn't settled.", "check_against_measurements": "We found no measured level of an identified defect in an amorphous nitride. In HSE06, eleven vertical levels in amorphous oxides were 0.9 eV from measured absorption, photoemission and detrapping energies (root mean square), which misses our bar of 0.6, though an absorption also has the attraction that these leave out. The error in a change was 1.2 eV, against 2.1 for predicting none. HSE06's thermodynamic levels in two silicate glasses failed against redox potentials in melts: under 80% of pairs were in order, and changes were worse than predicting none. A melt compensates each charge and these cells don't, and the errors follow the defect's charge, by about 1 eV for each unit.", "definitions": "A level is the Fermi level at which two relaxed charges are equal in energy, whatever barrier lies between them. A vertical level keeps the atoms of its first charge, and has no attraction between electron and hole. Each method's edges are its own highest filled and lowest empty levels of the same cell with nothing added. They can be tail states, and they and the film's own traps can lie on the miscoordinated atoms that a fast quench leaves. U is the level at which a charge gains an electron less that at which it loses one. It is given only at sites where every carrier is on or beside the defect, so its mean needn't be the difference of the mean levels. A carrier counts as spread if under about half of it lies in a sphere of 15 atoms' volume. So small a cell can't hold a shallow, hydrogen-like state. A state with no unpaired electron is spin-restricted. Each method has its own state of each charge, which is the lowest that it found, except that one with a spread carrier has to be 0.7 eV lower to count, and one with a carrier trapped elsewhere 0.5 eV. Charges that weren't tried can be lower, as the film itself can trap further carriers. A bond is any contact within 0.45 Å of the covalent radii's sum that no third atom bridges at over 80°. Formation energies have the Fermi level at the method's own valence edge, and exchange atoms with N₂ molecules. They leave out what the glass itself gained, where undoing the defect shows a gain. An atom's spin or share is that in its Voronoi cell.", "charges_tried": ["+1", "0", "−1", "−2", "−3"], "site": "2 of 6", "place_angstrom": [0.21, 1.16, 8.65], "the_host_cells_atoms_by_number_of_bonds_in_r2scan": {"Al": {"4": 53, "5": 1}, "N": {"3": 3, "4": 47, "5": 4}}, "structure_before_relaxing_made_from_the_r2scan_host": {"lattice_angstrom": [[10.742, 0.172, 0.075], [0.171, 10.471, 0.019], [0.075, 0.019, 10.5]], "positions_angstrom": {"Al1": [9.69, 9.72, 7.01], "Al2": [7.96, 9.55, 8.85], "Al3": [1.44, 8.72, 1.85], "Al4": [10.16, 3.33, 4.6], "Al5": [1.28, 1.57, 2.38], "Al6": [2.78, 4.2, 3.59], "Al7": [6.83, 9.28, 5.99], "Al8": [10.4, 0.65, 5.07], "Al9": [3.72, 4.51, 6.25], "Al10": [6.94, 7.58, 0.32], "Al11": [4.84, 2.05, 5.24], "Al12": [8.0, 5.12, 9.97], "Al13": [9.15, 7.67, 5.15], "Al14": [3.3, 7.26, 6.69], "Al15": [6.4, 3.87, 7.47], "Al16": [8.23, 5.8, 2.76], "Al17": [6.17, 9.57, 2.76], "Al18": [10.28, 2.61, 10.4], "Al19": [5.05, 0.64, 0.09], "Al20": [1.23, 2.84, 7.43], "Al21": [0.98, 8.17, 5.29], "Al22": [10.29, 7.04, 7.98], "Al23": [7.89, 0.33, 0.85], "Al24": [9.66, 4.16, 7.92], "Al25": [7.35, 6.65, 7.87], "Al26": [6.03, 6.6, 5.17], "Al27": [0.75, 3.98, 2.06], "Al28": [9.0, 8.18, 1.91], "Al29": [2.38, 1.64, 5.2], "Al30": [8.74, 3.0, 1.98], "Al31": [2.7, 0.1, 10.37], "Al32": [10.61, 9.78, 9.91], "Al33": [7.98, 2.14, 9.49], "Al34": [5.94, 2.25, 2.35], "Al35": [1.61, 10.34, 7.5], "Al36": [5.25, 5.43, 2.08], "Al37": [3.67, 3.27, 0.72], "Al38": [10.5, 6.81, 0.25], "Al39": [5.08, 8.67, 8.66], "Al40": [6.81, 4.18, 4.36], "Al41": [0.39, 6.34, 3.15], "Al42": [6.09, 0.75, 7.74], "Al43": [3.8, 10.45, 2.84], "Al44": [4.26, 8.19, 0.99], "Al45": [1.86, 4.78, 9.13], "Al46": [0.87, 5.23, 5.67], "Al47": [8.82, 1.64, 6.78], "Al48": [7.56, 1.15, 4.05], "Al49": [3.49, 7.35, 3.75], "Al50": [4.03, 9.53, 5.79], "Al51": [2.53, 5.95, 1.22], "Al52": [3.65, 2.29, 8.17], "Al53": [4.74, 5.85, 9.6], "Al54": [2.29, 7.85, 9.4], "N55": [0.79, 4.61, 3.87], "N56": [3.53, 5.72, 2.81], "N57": [0.39, 3.41, 9.02], "N58": [9.34, 7.14, 3.39], "N59": [7.48, 7.48, 6.11], "N60": [5.32, 9.75, 7.14], "N61": [4.55, 7.74, 5.32], "N62": [1.57, 7.81, 3.53], "N63": [0.93, 6.51, 9.1], "N64": [2.83, 3.93, 7.79], "N65": [2.39, 3.09, 2.1], "N66": [3.68, 1.76, 9.99], "N67": [10.7, 3.88, 6.39], "N68": [8.13, 2.98, 7.82], "N69": [7.93, 10.48, 7.16], "N70": [1.64, 9.71, 9.27], "N71": [3.88, 7.24, 8.48], "N72": [10.51, 8.65, 0.97], "N73": [5.34, 3.69, 1.46], "N74": [2.52, 7.71, 0.72], "N75": [2.37, 1.4, 7.1], "N76": [3.26, 4.91, 10.36], "N77": [5.11, 0.66, 1.93], "N78": [10.51, 0.79, 7.04], "N79": [9.68, 8.77, 8.57], "N80": [5.3, 2.29, 7.2], "N81": [2.29, 8.91, 6.43], "N82": [6.5, 5.85, 3.45], "N83": [7.02, 9.94, 4.32], "N84": [5.84, 4.86, 5.97], "N85": [10.11, 9.33, 5.25], "N86": [6.37, 5.2, 8.84], "N87": [0.86, 1.57, 4.19], "N88": [4.47, 8.69, 2.73], "N89": [8.46, 3.47, 0.13], "N90": [6.22, 2.47, 4.19], "N91": [2.58, 5.88, 5.79], "N92": [8.96, 5.8, 8.41], "N93": [6.87, 8.1, 9.02], "N94": [9.37, 0.86, 10.11], "N95": [3.4, 3.2, 4.99], "N96": [10.62, 6.93, 6.13], "N97": [10.56, 2.64, 1.69], "N98": [3.75, 0.51, 4.64], "N99": [8.46, 6.46, 0.81], "N100": [8.97, 1.82, 4.99], "N101": [5.36, 6.72, 0.66], "N102": [0.66, 5.66, 1.41], "N103": [6.74, 0.72, 9.64], "N104": [7.73, 1.5, 2.19], "N105": [7.48, 9.09, 1.38], "N106": [2.2, 10.48, 1.74], "N107": [8.65, 4.13, 3.47], "N108": [4.48, 9.54, 10.19], "N109": [0.21, 1.16, 8.65]}}, "gap_in_hse06_ev": 3.49, "gap_in_r2scan_ev": 2.74, "levels": [{"charges": "+1/0", "above_valence_edge_in_hse06_ev": 1.19, "below_conduction_edge_in_hse06_ev": 2.3, "above_valence_edge_in_r2scan_ev": 0.58}, {"charges": "0/−1", "above_valence_edge_in_hse06_ev": 1.08, "below_conduction_edge_in_hse06_ev": 2.41, "above_valence_edge_in_r2scan_ev": 0.47}, {"charges": "−1/−2", "above_valence_edge_in_hse06_ev": 3.53, "below_conduction_edge_in_hse06_ev": -0.04, "above_valence_edge_in_r2scan_ev": 2.8, "notes_on_hse06": ["Here it lies above the conduction edge, so charge −2 is at best metastable."]}, {"charges": "−2/−3", "above_valence_edge_in_hse06_ev": 1.91, "below_conduction_edge_in_hse06_ev": 1.58, "above_valence_edge_in_r2scan_ev": 1.39}, {"charges": "+1/−1", "above_valence_edge_in_hse06_ev": 1.13, "below_conduction_edge_in_hse06_ev": 2.36, "above_valence_edge_in_r2scan_ev": 0.53}, {"charges": "−1/−3", "above_valence_edge_in_hse06_ev": 2.72, "below_conduction_edge_in_hse06_ev": 0.77, "above_valence_edge_in_r2scan_ev": 2.1}], "vertical_levels": [{"from_charge": "+1", "to_charge": "0", "above_valence_edge_in_hse06_ev": 2.38, "below_conduction_edge_in_hse06_ev": 1.11}, {"from_charge": "0", "to_charge": "+1", "above_valence_edge_in_hse06_ev": 0.06, "below_conduction_edge_in_hse06_ev": 3.43}, {"from_charge": "0", "to_charge": "−1", "above_valence_edge_in_hse06_ev": 3.53, "below_conduction_edge_in_hse06_ev": -0.04, "notes_on_hse06": ["Here it lies within the conduction band."]}, {"from_charge": "−2", "to_charge": "−3", "above_valence_edge_in_hse06_ev": 3.49, "below_conduction_edge_in_hse06_ev": 0.0}], "u_by_charge_in_hse06_ev": {"0": -0.11, "−1": 2.45, "−2": -1.62}, "states_in_hse06": [{"charge": "+1", "unpaired_electrons": 0, "carriers": "on or beside the defect", "lowest_of_the_charges_tried_at_fermi_levels": "below 1.13 eV", "formation_energy_in_hse06_ev": 0.7, "formation_energy_in_r2scan_ev": 1.2, "correction_included_in_hse06_ev": 0.14, "bonds_of_the_added_N": "N at 1.25, Al at 1.93, Al at 2.00 Å", "N_atoms_that_moved_over_1.2_angstrom_and_may_have_moved_the_defect": 1, "new_bonds_between_anions": ["N94–N109 at 1.25 Å"], "other_minima": [{"uncorrected_energy_over_this_in_hse06_ev": -0.31, "unpaired_electrons": 0, "carriers": "some trapped elsewhere in the film"}], "unpaired_electrons_tried_in_either_method": [0, 2], "starts": {"HSE06": 2, "r²SCAN": 21}, "largest_force_ev_per_angstrom": 0.031, "relaxed_positions_of_atoms_that_moved_over_0.15_angstrom": {"Al2": [8.15, 9.28, 8.82], "Al7": [6.88, 9.44, 6.08], "Al9": [3.32, 4.42, 6.36], "Al12": [8.1, 5.25, 9.92], "Al13": [9.19, 7.79, 5.07], "Al18": [10.0, 2.74, 10.35], "Al19": [4.82, 0.72, 0.12], "Al20": [1.08, 2.69, 7.47], "Al23": [7.23, 0.47, 0.91], "Al25": [7.41, 6.54, 7.47], "Al26": [6.15, 6.72, 5.1], "Al32": [10.76, 9.55, 9.78], "Al33": [6.61, 3.21, 10.33], "Al34": [5.85, 2.29, 2.49], "Al37": [3.51, 3.24, 0.7], "Al40": [7.04, 4.28, 4.51], "Al42": [6.19, 0.91, 7.95], "Al45": [1.72, 4.71, 9.18], "N57": [0.23, 3.43, 9.02], "N59": [7.57, 7.7, 5.99], "N64": [2.67, 3.83, 7.89], "N66": [3.45, 1.74, 10.01], "N69": [7.98, 10.49, 7.33], "N70": [1.74, 9.57, 9.18], "N73": [5.34, 3.6, 1.3], "N79": [9.83, 8.69, 8.43], "N83": [6.94, 10.08, 4.4], "N84": [6.53, 5.18, 6.22], "N86": [6.28, 4.74, 9.18], "N89": [8.31, 3.62, 0.3], "N90": [6.2, 2.65, 4.28], "N93": [6.89, 7.95, 8.95], "N94": [8.67, 0.2, 10.17], "N103": [6.42, 1.32, 9.84], "N105": [7.34, 9.09, 1.43], "N109": [-1.0, 0.63, 9.84]}}, {"charge": "0", "unpaired_electrons": 1, "carriers": "on or beside the defect", "formation_energy_in_hse06_ev": 1.88, "formation_energy_in_r2scan_ev": 1.77, "bonds_of_the_added_N": "N at 1.37, Al at 1.86, Al at 1.89 Å", "N_atoms_that_moved_over_1.2_angstrom_and_may_have_moved_the_defect": 1, "new_bonds_between_anions": ["N94–N109 at 1.37 Å"], "atoms_with_most_spin": [{"atom": "N109", "spin": 0.52}, {"atom": "N94", "spin": 0.33, "from_the_added_atom_angstrom": 1.4, "bonds": "N at 1.37, Al at 1.81, Al at 1.93, Al at 2.01 Å"}], "unpaired_electrons_tried_in_either_method": [1, 3], "starts": {"HSE06": 1, "r²SCAN": 24}, "largest_force_ev_per_angstrom": 0.028, "relaxed_positions_of_atoms_that_moved_over_0.15_angstrom": {"Al2": [8.2, 9.32, 8.84], "Al7": [6.89, 9.46, 6.08], "Al9": [3.32, 4.4, 6.36], "Al12": [8.11, 5.26, 9.91], "Al13": [9.2, 7.79, 5.06], "Al18": [9.97, 2.69, 10.3], "Al19": [4.84, 0.73, 0.15], "Al20": [1.07, 2.67, 7.48], "Al23": [7.36, 0.45, 0.83], "Al25": [7.42, 6.57, 7.48], "Al26": [6.16, 6.72, 5.1], "Al32": [10.7, 9.62, 9.84], "Al33": [6.6, 3.21, 10.33], "Al34": [5.86, 2.28, 2.48], "Al37": [3.52, 3.23, 0.69], "Al40": [7.04, 4.29, 4.51], "Al42": [6.21, 0.93, 7.97], "Al45": [1.72, 4.7, 9.18], "N57": [0.23, 3.44, 9.01], "N59": [7.57, 7.71, 5.98], "N64": [2.67, 3.82, 7.89], "N66": [3.45, 1.73, 10.02], "N69": [7.99, 10.5, 7.32], "N70": [1.73, 9.56, 9.2], "N73": [5.34, 3.61, 1.3], "N79": [9.87, 8.69, 8.4], "N83": [6.93, 10.1, 4.4], "N84": [6.53, 5.19, 6.21], "N86": [6.28, 4.74, 9.17], "N89": [8.3, 3.63, 0.29], "N90": [6.2, 2.65, 4.27], "N94": [8.75, 0.03, 10.17], "N103": [6.42, 1.35, 9.86], "N105": [7.32, 9.08, 1.45], "N109": [-0.95, 0.69, 9.77]}}, {"charge": "−1", "unpaired_electrons": 0, "carriers": "on or beside the defect", "lowest_of_the_charges_tried_at_fermi_levels": "above 1.13 eV and below 2.72 eV", "formation_energy_in_hse06_ev": 2.96, "formation_energy_in_r2scan_ev": 2.25, "correction_included_in_hse06_ev": 0.02, "bonds_of_the_added_N": "N at 1.49, Al at 1.81, Al at 1.88, Al at 1.95 Å", "N_atoms_that_moved_over_1.2_angstrom_and_may_have_moved_the_defect": 1, "new_bonds_between_anions": ["N57–N109 at 1.49 Å"], "other_minima": [{"uncorrected_energy_over_this_in_hse06_ev": 2.13, "unpaired_electrons": 0}], "unpaired_electrons_tried_in_either_method": [0, 2], "starts": {"HSE06": 2, "r²SCAN": 33}, "largest_force_ev_per_angstrom": 0.047, "relaxed_positions_of_atoms_that_moved_over_0.15_angstrom": {"Al2": [7.99, 9.76, 8.98], "Al6": [2.6, 4.19, 3.52], "Al12": [7.9, 5.02, 10.04], "Al18": [10.07, 2.31, 10.37], "Al23": [8.57, 0.01, 1.27], "Al25": [7.47, 6.74, 7.97], "Al27": [0.84, 3.83, 1.23], "Al28": [9.13, 7.96, 1.8], "Al33": [7.77, 2.07, 9.54], "Al38": [10.43, 5.94, -0.18], "Al45": [2.1, 4.99, 9.07], "N57": [0.61, 4.09, 9.88], "N63": [1.06, 6.62, 9.02], "N72": [10.35, 9.23, 1.25], "N76": [3.4, 5.0, 10.38], "N92": [9.13, 5.78, 8.62], "N94": [9.15, 0.68, 10.01], "N97": [10.55, 2.47, 1.59], "N103": [6.54, 0.75, 9.43], "N104": [7.86, 1.37, 2.25], "N105": [7.58, 8.99, 1.46], "N109": [0.14, 3.03, 8.95]}}, {"charge": "−2", "unpaired_electrons": 1, "carriers": "on or beside the defect", "formation_energy_in_hse06_ev": 6.49, "formation_energy_in_r2scan_ev": 5.05, "correction_included_in_hse06_ev": 0.49, "bonds_of_the_added_N": "Al at 1.82, Al at 1.88, Al at 1.95 Å", "N_atoms_that_moved_over_1.2_angstrom_and_may_have_moved_the_defect": 1, "atoms_with_most_spin": [{"atom": "N109", "spin": 0.77}], "unpaired_electrons_tried_in_either_method": [1], "starts": {"HSE06": 1, "r²SCAN": 24}, "largest_force_ev_per_angstrom": 0.031, "relaxed_positions_of_atoms_that_moved_over_0.15_angstrom": {"Al2": [8.18, 9.52, 8.91], "Al9": [3.88, 4.55, 6.23], "Al10": [6.8, 7.51, 0.34], "Al18": [10.54, 2.86, 10.39], "Al19": [4.82, 0.65, 0.06], "Al20": [0.74, 2.4, 7.36], "Al23": [7.5, 0.24, 0.79], "Al28": [8.97, 8.03, 1.73], "Al31": [2.35, 0.35, 10.35], "Al32": [10.67, 10.0, 9.97], "Al38": [11.27, 7.15, 0.25], "Al45": [2.0, 4.8, 8.96], "Al53": [4.65, 5.66, 9.42], "Al54": [2.5, 7.95, 9.27], "N57": [0.47, 3.57, 8.83], "N63": [1.16, 6.56, 8.96], "N64": [3.52, 4.24, 7.99], "N70": [1.72, 9.61, 9.14], "N74": [2.37, 7.68, 0.68], "N79": [9.84, 8.76, 8.49], "N89": [8.61, 3.41, 0.04], "N94": [8.83, 0.36, 9.95], "N99": [8.2, 6.37, 0.9], "N101": [5.18, 6.69, 0.6], "N103": [6.44, 0.98, 9.66], "N105": [7.37, 8.98, 1.43], "N109": [0.6, 1.05, 10.3]}}, {"charge": "−3", "unpaired_electrons": 0, "lowest_of_the_charges_tried_at_fermi_levels": "above 2.72 eV", "formation_energy_in_hse06_ev": 8.4, "formation_energy_in_r2scan_ev": 6.44, "correction_included_in_hse06_ev": 1.24, "bonds_of_the_added_N": "Al at 1.81, Al at 1.87, Al at 1.95, Al at 1.96 Å", "unpaired_electrons_tried_in_either_method": [0], "starts": {"HSE06": 2, "r²SCAN": 18}, "largest_force_ev_per_angstrom": 0.005, "relaxed_positions_of_atoms_that_moved_over_0.15_angstrom": {"Al2": [8.21, 9.5, 8.92], "Al9": [3.89, 4.55, 6.26], "Al10": [6.8, 7.51, 0.35], "Al18": [10.53, 2.92, 10.43], "Al19": [4.78, 0.61, 0.06], "Al20": [0.73, 2.08, 7.98], "Al23": [7.46, 0.23, 0.8], "Al28": [8.98, 8.04, 1.72], "Al29": [2.33, 1.74, 5.34], "Al31": [2.16, 0.53, 10.26], "Al32": [10.68, 10.05, 9.86], "Al35": [1.79, 10.23, 7.5], "Al38": [11.3, 7.18, 0.25], "Al45": [2.02, 4.83, 8.97], "Al53": [4.67, 5.62, 9.41], "Al54": [2.58, 7.93, 9.31], "N57": [0.47, 3.72, 8.89], "N63": [1.2, 6.59, 8.96], "N64": [3.59, 4.25, 8.04], "N66": [3.53, 1.83, 10.01], "N67": [10.56, 3.86, 6.31], "N70": [1.79, 9.55, 9.18], "N71": [4.04, 7.2, 8.38], "N75": [2.35, 1.48, 7.23], "N79": [9.87, 8.76, 8.48], "N94": [8.8, 0.33, 9.99], "N99": [8.21, 6.38, 0.91], "N101": [5.2, 6.66, 0.62], "N103": [6.42, 1.0, 9.68], "N105": [7.35, 8.97, 1.47], "N109": [0.52, 1.22, 9.72]}}]}